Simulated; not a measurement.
{"formula": "Rb2ZrAs2", "space_group": "Ibam", "property": "Bader charges", "method": {"name": "r²SCAN+rVV10, with Bader's analysis of the density", "program": "our DFT code", "known_error": "In our tests on over 100 crystals, our DFT code's and VASP's mean charges of an element differed by 0.01 e in the median, and by about 0.3 e at most, in perchlorates, where our DFT code's match a calculation with all the electrons."}, "notes": ["A Bader charge is not an oxidation state: in a salt it's usually smaller, and in an alloy it also counts how the atoms share the space.", "Our own script averages the atoms' charges, and gives any maximum of the density on a bond between two like atoms of a non-metal or metalloid to those atoms."], "caution": "The crystal's structure or ground state is in some doubt; see the notes after the results.", "values": {"mean_charges_e": {"Rb": 0.77, "Zr": 1.69, "As": -1.61}, "mean_basin_volumes_Å3": {"Rb": 32.2, "Zr": 17.0, "As": 50.0}}, "structure": {"cell": {"a": 7.592, "b": 13.847, "c": 6.907}, "sites": [["Rb", "8j", 0.1402, 0.347, 0], ["Zr", "4a", 0, 0, 0.25], ["As", "8j", 0.1854, 0.0986, 0]], "relaxed_in": "r²SCAN+rVV10", "starting_structure": "a calculated one from the Alexandria database"}, "ground_state": {"method": "r²SCAN+rVV10", "program": "our DFT code", "energy_above_hull_meV_per_atom": 8, "magnetic_order": "none"}, "notes_on_the_results": {"notes": ["The remaining notes are on the crystal's structure and ground state.", "At its size, the gap in r²SCAN+rVV10 is typically 20 to 40% too narrow, by our tests, and can be under half the real one."]}, "run_times": {"this_property": ["Our DFT code, r²SCAN+rVV10 single point with Bader charges (10 atoms, 135 k-points): 63 s on 4 vCPUs (Intel Xeon)."]}}